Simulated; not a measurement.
{"formula": "LaPt3Ge", "space_group": "I4mm", "property": "electric field gradients and quadrupole couplings", "method": {"name": "r²SCAN", "program": "dft", "known_error": "These runs use's own PAW data, which differ from the ground state's."}, "notes": ["The gradients are for atoms at rest. Vzz is the tensor's principal value of largest size. A coupling is the size of eQVzz/h, for the isotope's tabulated quadrupole moment Q (Stone, IAEA, INDC(NDS)-0833, 2021). A site's number counts its element's sites in the structure's order.", "Spin–orbit coupling is left out, which can move the gradients at and beside Pt. In our tests it moved some heavy elements' by next to nothing, and Bi's in Bi₂Se₃ by over half."], "caution": "Some of these results are doubtful; see the notes after them.", "values": {"sites": {"La": {"Vzz_1e21_V_per_m2": 3.15, "asymmetry": 0.0, "isotope": "139La", "quadrupole_coupling_size_MHz": 15.7, "highest_NQR_line_MHz": 3.36}, "Pt1": {"Vzz_1e21_V_per_m2": -20.7, "asymmetry": 0.0, "Vzz_axis": "along c (towards a neighbouring Ge)"}, "Pt2": {"Vzz_1e21_V_per_m2": -3.44, "asymmetry": 0.72, "Vzz_axis": "at right angles to c"}, "Ge": {"Vzz_1e21_V_per_m2": -6.56, "asymmetry": 0.0, "isotope": "73Ge", "quadrupole_coupling_size_MHz": 31.1, "highest_NQR_line_MHz": 5.18}}}, "structure": {"cell": {"a": 4.139, "c": 11.222}, "sites": [["La", "2a", 0, 0, 0], ["Pt", "2a", 0, 0, 0.419], ["Pt", "4b", 0, 0.5, 0.2531], ["Ge", "2a", 0, 0, 0.6326]], "relaxed_in": "r²SCAN", "starting_structure": "a calculated one from the Alexandria database"}, "ground_state": {"method": "r²SCAN", "program": "dft", "energy_above_hull_meV_per_atom": 16, "magnetic_order": "none"}, "notes_on_the_results": {"notes": ["By Löwdin's projections in the DFT code, Pt1's d orbitals hold 8.98 electrons, and dxy + dx²−y² − (dxz + dyz)/2 − dz² is +0.09, with z along the axis of Vzz; Pt2's d orbitals hold 9.01 electrons, and dxy + dx²−y² − (dxz + dyz)/2 − dz² is −0.02, with z along the axis of Vzz. These counts move charge from anions to cations, so they compare only between sites with like neighbours, and to about 0.03 electron. A positive imbalance makes Vzz more positive, but uneven p orbitals, which aren't counted, often outweigh it.", "The gradient at Pt1 and Pt2 is what is left of large parts that cancel.", "At La and Ge, a coarser mesh of k-points may change the gradient by up to a quarter, or by 0.04 × 10²¹ V/m² where it is small.", "We haven't compared a gradient at Pt1 and Pt2 with measurement, so the known error doesn't cover it.", "The remaining notes are on the crystal's structure and ground state.", "The crystal lies 16 meV per atom above another structure of this formula, one built by analogy with a form of LaPd₃Ge, in space group Cmcm."]}, "run_times": {"this_property": ["r²SCAN single point with electric field gradients (5 atoms, 4,000 k-points): 48 s on 4 vCPUs (Intel Xeon).", "r²SCAN single point with electric field gradients on a coarser k-mesh as a check (5 atoms, 1,944 k-points): 33 s on 4 vCPUs (Intel Xeon).", "r²SCAN single point (5 atoms, 864 k-points): 23 s on 4 vCPUs (Intel Xeon).", "Together these used 6.9 vCPU-minutes."]}}